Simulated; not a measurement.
{"formula": "RbUOS2", "space_group": "P2_1/m", "property": "orbital make-up of the electronic states", "method": {"name": "r²SCAN+rVV10, with Löwdin's projections of the states", "program": "our DFT code", "known_error": "In our tests on 61 crystals, our DFT code and VASP agreed within 0.05 eV on a centre and 1 point on a share nine times in ten, but another choice of orbitals often changes a share by 10 to 60% of itself, and typically moves a centre by 0.1 eV, or by 0.3 for an early metal's d and 0.7 for a metal's p."}, "notes": ["Our DFT code projects the states on free atoms' orbitals, made orthogonal by Löwdin's method, and our own script averages over energy, so counts and shares are approximate.", "A shell's centre is the mean energy of the middle 80% of its filled states, over all its element's atoms, and its marks are the means around their 10% and 90% points. Its count includes its share of the bonds, so a formally empty shell has one too.", "What a shell has below the lowest energy that is counted, as in the 2s bands of N, O and F, is left out, so its count can be short.", "Energies are from the valence-band top, and states are counted down to −12 eV, or −17 for Rb 4p. A shell may have gaps between its marks, so its centre is a mean and needn't be a level. Weight in a distant band can pull a mark far out, and the centre too.", "In reality the 5f states of U are much changed by spin–orbit coupling and by correlation, which are left out, so their figures are only a rough guide.", "The shares of the highest filled and the lowest empty state are means over any states that are degenerate with them. Those within 0.3 eV can differ, since a flatter band nearby can outweigh that state.", "The rest of the states lies in shells that aren't named, such as most elements' outer s, or in no orbital, as between the atoms. Most metals' empty p shells aren't projected on, so their neighbours' counts and shares take in part of that weight.", "The d shell of U is wide enough to take in part of the neighbours' states, so its weight in the filled states can be too high.", "These states are calculated without spin–orbit coupling, which would split Rb 4p.", "The remaining notes are on the crystal's structure and ground state.", "A partly filled 5f shell has several states in r²SCAN, and a calculation can end in one that is up to 0.1 eV per atom above the lowest, with another gap and another ranking of the magnetic orders.", "The ground state's moments on uranium are the spins alone, without the orbital moments that spin–orbit coupling brings. The real moments on uranium, and their order, may be quite different, or they may vanish.", "r²SCAN puts the filled 5f levels of uranium too high and the empty ones too low, so the real gap may be much wider than r²SCAN's.", "With spin–orbit coupling a gap in r²SCAN+rVV10 is usually too narrow, so it needn't be nearer the real one than the gap without.", "r²SCAN+rVV10 can choose the wrong magnetic order, or give one to a crystal that really has none."], "values": {"filled_shells": {"Rb 4p": {"electrons_per_atom": 6.0, "centre_eV": -10.16, "lower_mark_eV": -10.3, "upper_mark_eV": -10.1}, "U 6d": {"electrons_per_atom": 2.0, "centre_eV": -3.4, "lower_mark_eV": -6.5, "upper_mark_eV": -1.8}, "U 5f": {"electrons_per_atom": 2.7, "centre_eV": -1.44, "lower_mark_eV": -3.7, "upper_mark_eV": 0.0}, "O 2p": {"electrons_per_atom": 4.4, "centre_eV": -3.68, "lower_mark_eV": -4.2, "upper_mark_eV": -2.3}, "S 3p": {"electrons_per_atom": 4.5, "centre_eV": -2.14, "lower_mark_eV": -3.6, "upper_mark_eV": -1.2}}, "shares_within_0.3_eV_of_the_valence_band_top_percent": {"U 5f": 98, "S 3p": 1}, "shares_within_0.3_eV_of_the_conduction_band_bottom_percent": {"U 5f": 87, "S 3p": 5, "U 6d": 5, "O 2p": 1, "the rest": 2}, "shares_of_the_highest_filled_state_percent": {"U 5f": 99, "S 3p": 1}, "shares_of_the_lowest_empty_state_percent": {"U 5f": 84, "U 6d": 8, "S 3p": 5, "O 2p": 1, "the rest": 3}}, "structure": {"cell": {"a": 7.606, "b": 4.105, "c": 8.802, "beta": 104.98}, "sites": [["Rb", "2e", 0.1936, 0.25, 0.3166], ["U", "2e", 0.3133, 0.25, 0.8253], ["O", "2e", 0.063, 0.25, 0.7674], ["S", "2e", 0.6565, 0.25, 0.3598], ["S", "2e", 0.678, 0.25, 0.9591]], "relaxed_in": "r²SCAN+rVV10", "starting_structure": "a calculated one from the Alexandria database"}, "ground_state": {"method": "r²SCAN+rVV10", "program": "our DFT code", "energy_above_hull_meV_per_atom": 56, "magnetic_order": "antiferromagnetic"}, "notes_on_the_results": {"notes": ["The highest energy at which Rb 4p holds most of the states is −9.96 eV, and the next band begins 5.50 eV above that."]}, "run_times": {"this_property": ["Our DFT code, r²SCAN+rVV10 single point with density of states (20 atoms, 36 k-points, 392-point k-mesh for the density of states, spin-polarised): 3.1 min on 16 vCPUs (Intel Xeon)."]}}